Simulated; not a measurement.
{"formula": "TiNb(PO4)3", "space_group": "R3c", "property": "electronic permittivity and Born charges", "method": {"name": "HSE06 perturbation theory, with the ions held, on the structure from r²SCAN", "program": "dft", "known_error": "In our tests of HSE06 on 19 crystals without moments, the electronic permittivity was typically 2% from the measured one, and at worst 35% too low."}, "notes": ["The indices and the reflectance, at normal incidence, hold well below the gap and above the vibrations, and the polarisability is by Clausius and Mossotti's relation. A single permittivity is a mean over directions, and the single index and the reflectance follow from the mean electronic permittivity. The principal indices are listed lowest first, and the birefringence is their spread.", "Tensors have x along a and y in the plane of a and b, and a Born tensor is that of the atom at its site's listed position, with a row for each direction of the field. An element's sites are numbered in the structure's order.", "The structure's stability wasn't tested in HSE06.", "The remaining notes are on the crystal's structure and ground state.", "In a wide-gap oxide of Ti, V, Nb, Ta, Mo or W, the gap in r²SCAN is typically 0 to 15% below the measured edge of absorption, by our tests."], "values": {"electronic_permittivity": 3.24, "refractive_index": 1.8, "principal_refractive_indices": [1.771, 1.813, 1.813], "birefringence": 0.042, "reflectance_below_the_gap": 0.082, "electronic_polarisability_Å3_per_formula_unit": 24.1, "electronic_permittivity_tensor": [[3.29, 0, 0], [0, 3.29, 0], [0, 0, 3.14]], "born_charges_e": [{"site": "Ti", "mean": 6.11, "tensor": [[6.18, -0.29, 0], [0.29, 6.18, 0], [0, 0, 5.96]]}, {"site": "Nb", "mean": 7.12, "tensor": [[7.22, 0.16, 0], [-0.16, 7.22, 0], [0, 0, 6.93]]}, {"site": "P", "mean": 4.96, "tensor": [[5.02, -0.34, 0.57], [-0.28, 5.25, 0.14], [1.37, 0.63, 4.6]]}, {"site": "O1", "mean": -2.5, "tensor": [[-1.58, 1.15, 0.55], [1.23, -4.12, -1.33], [0.82, -1.68, -1.8]]}, {"site": "O2", "mean": -2.18, "tensor": [[-1.57, 0.74, 0.72], [0.69, -2.39, -1.36], [0.53, -1.28, -2.57]]}, {"site": "O3", "mean": -2.3, "tensor": [[-1.6, -0.8, -0.85], [-0.85, -2.54, -1.63], [-0.7, -1.45, -2.76]]}, {"site": "O4", "mean": -2.39, "tensor": [[-1.55, -1.03, -0.54], [-1.03, -3.86, -1.22], [-0.73, -1.48, -1.77]]}]}, "structure": {"cell": {"a": 8.625, "c": 22.028}, "sites": [["Ti", "6a", 0, 0, 0.0001], ["Nb", "6a", 0, 0, 0.2186], ["P", "18b", 0.0078, 0.2852, 0.1079], ["O", "18b", 0.0283, 0.2015, 0.7666], ["O", "18b", 0.0336, 0.1981, 0.0522], ["O", "18b", 0.1647, 0.4705, 0.8313], ["O", "18b", 0.1697, 0.4694, 0.1175]], "relaxed_in": "r²SCAN", "starting_structure": "a calculated one from the Materials Project"}, "ground_state": {"method": "r²SCAN", "program": "dft", "energy_above_hull_meV_per_atom": 0, "magnetic_order": "none"}, "run_times": {"this_property": ["HSE06 single point (34 atoms, 9 k-points): 37 s on 16 vCPUs (Intel Xeon).", "HSE06 DFPT permittivity and Born charges with their ground state (34 atoms, 9 k-points, further k-points of its own for the field's response): 54 s on 32 vCPUs (AMD EPYC).", "Together these used 39 vCPU-minutes."]}}